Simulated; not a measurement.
{"formula": "SrPd3Ag9", "space_group": "C2/m", "property": "orbital make-up of the electronic states", "method": {"name": "r²SCAN, with Löwdin's projections of the states", "program": "our DFT code", "known_error": "In our tests on 61 crystals, our DFT code and VASP agreed within 0.05 eV on a centre and 1 point on a share nine times in ten, but another choice of orbitals often changes a share by 10 to 60% of itself, and typically moves a centre by 0.1 eV, or by 0.3 for an early metal's d and 0.7 for a metal's p."}, "notes": ["Our DFT code projects the states on free atoms' orbitals, made orthogonal by Löwdin's method, and our own script averages over energy, so counts and shares are approximate.", "A shell's centre is the mean energy of the middle 80% of its filled states, over all its element's atoms, and its marks are the means around their 10% and 90% points. Its count includes its share of the bonds, so a formally empty shell has one too.", "Energies are from the Fermi level, and states are counted down to −12 eV. A shell may have gaps between its marks, so its centre is a mean and needn't be a level. Weight in a distant band can pull a mark far out, and the centre too.", "Densities of states are of both spins, and are converged to about 5%, except beside narrow peaks and in dips. Those at the Fermi level are averaged over about 0.1 eV, so beside a steep edge they take in its tail.", "The empty d shell of Sr is projected on for the shares, and not for the counts.", "The d shell of Sr is wide enough to take in part of the neighbours' states, so its weight at the Fermi level can be too high."], "caution": "Some of these results are doubtful; see the notes after them.", "structure": {"cell": {"a": 5.472, "b": 13.243, "c": 7.16, "beta": 111.38}, "sites": [["Sr", "2a", 0, 0, 0], ["Pd", "2c", 0, 0, 0.5], ["Pd", "4e", 0.25, 0.25, 0], ["Ag", "2d", 0, 0.5, 0.5], ["Ag", "8j", 0.1102, 0.3886, 0.2213], ["Ag", "8j", 0.1607, 0.1772, 0.3481]], "relaxed_in": "r²SCAN", "starting_structure": "a calculated one from the Alexandria database"}, "values": {"filled_shells": {"Pd 4d": {"electrons_per_atom": 9.6, "centre_eV": -2.37, "lower_mark_eV": -4.9, "upper_mark_eV": -1.2}, "Ag 4d": {"electrons_per_atom": 9.9, "centre_eV": -4.66, "lower_mark_eV": -5.8, "upper_mark_eV": -3.2}}, "states_at_the_fermi_level_per_eV_per_atom": 0.3, "mean_states_per_eV_per_atom_in_ranges_from_the_fermi_level": {"−1.5 to 0 eV": 0.45, "−0.3 to 0 eV": 0.3, "0 to 0.3 eV": 0.29, "0 to 1.5 eV": 0.3}, "shares_at_the_fermi_level_percent": {"Pd 4d": 20, "Ag 4d": 10, "Sr 4d": 8, "the rest": 61}, "states_at_the_fermi_level_per_eV_per_atom_of_its_element": {"Sr 4d": 0.33, "Pd 4d": 0.26, "Ag 4d": 0.044}}, "ground_state": {"method": "r²SCAN", "program": "our DFT code", "energy_above_hull_meV_per_atom": 23, "magnetic_order": "none"}, "notes_on_the_results": {"notes": ["Within 1.5 eV of the Fermi level the density of states, per eV and atom and averaged over about 0.1 eV, is highest (0.86) at the lower end of that range. Within 1.5 eV of the Fermi level it is lowest (0.23) at −0.60 eV.", "The rest of the states lies in shells that aren't named, such as most elements' outer s, or in no orbital, as between the atoms. At the Fermi level it is so large that the named shells are a poor description. Most metals' empty p shells aren't projected on, so their neighbours' counts and shares take in part of that weight."]}, "run_times": {"this_property": ["Our DFT code, r²SCAN single point with density of states, 2 runs (13 atoms, 384 k-points, 1,960-point k-mesh for the density of states): 94 s to 2.6 min each on 16 vCPUs.", "Of these, the runs added for the analysis of the shells (methods run: r²SCAN) used 41 vCPU-minutes.", "Of these, the runs added for the analysis of the Fermi level (methods run: r²SCAN) used 25 vCPU-minutes.", "A calculation may also rest on runs that weren't added for it."]}}